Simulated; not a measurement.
{"formula": "Ni5Ir3", "space_group": "P4/mmm", "property": "relaxed structure and formation energy", "method": {"name": "r²SCAN", "program": "dft", "known_error": "On magnetic metals in our tests, it missed measured formation enthalpies by 0.08 eV per atom and volumes by 2% on average. Its competing phases and elements may have used any of our builds. Put on one zero, their energies agreed within 0.13 meV per atom in nine of ten, but about one magnetic run in fifty ended in another state."}, "notes": ["A learned potential took the relaxation's first steps, and DFT finished it. No distortion of lower symmetry was looked for, except any that an order of spins or orbitals brings, so the crystal may be unstable against one.", "The values with spin–orbit coupling rest on a further run, with no atom moved and the spins started along c. All the others leave it out.", "The hull is built from a list of measured and predicted phases of these elements, in the same method. Most of those were relaxed by a learned potential and then loosely by DFT, which in a few left the potential's cell as it was.", "In our tests the cohesive energies of 22 transition metals missed by 0.4 eV per atom on average, and a compound carries its elements' errors in proportion.", "The states at the Fermi level are averaged over about 0.1 eV.", "A label such as Ni1 counts that element's sites, in the structure's order.", "The formation energy is relative to ferromagnetic fcc Ni and fcc Ir.", "Our list of phases has no other structure of this formula, so none was compared.", "r²SCAN can give a metal moments that are too large, or that the real one lacks, and can choose the wrong order."], "values": {"formation_energy_eV_per_atom": 0.059, "energy_above_hull_meV_per_atom": 75, "cohesive_energy_eV_per_atom": 5.52, "band_gap_eV": 0.0, "states_at_fermi_level_per_eV_per_atom": 1.21, "unenhanced_sommerfeld_coefficient_mJ_per_K2_per_mol_of_atoms": 2.85, "density_g_per_cm3": 14.95, "volume_Å3_per_atom": 12.08, "magnetic_order": "ferromagnetic", "kind_of_order_is_decided_in_this_method": true, "net_moment_μB_per_formula_unit": 3.93, "formation_energy_with_spin_orbit_eV_per_atom": 0.055, "band_gap_with_spin_orbit_eV": 0.0, "states_at_fermi_level_with_spin_orbit_per_eV_per_atom": 1.21, "dimensions_of_bonding": 3, "is_polar": false, "nearest_neighbours_Å": {"Ni–Ni": 2.44, "Ni–Ir": 2.58, "Ir–Ir": 2.66}, "neighbours": {"Ni1": "12 Ni (8 at 2.44 and 4 at 2.66 Å) [cuboctahedron]", "Ni2": "8 Ni (4 at 2.46 and 4 at 2.66 Å) and 4 Ir at 2.58 Å [cuboctahedron]", "Ni3": "12 Ni (4 at 2.44, 4 at 2.46 and 4 at 2.66 Å) [cuboctahedron]", "Ir1": "12 Ir (4 at 2.66 and 8 at 2.70 Å) [cuboctahedron]", "Ir2": "4 Ni at 2.58 Å and 8 Ir (4 at 2.66 and 4 at 2.70 Å) [cuboctahedron]"}, "lowest_mixture_of_other_formulas": [{"formula": "NiIr", "space_group": "I4_1/amd", "share_of_atoms": 0.75, "formation_energy_eV_per_atom": -0.021, "structure_is_from": "Alexandria"}, {"formula": "Ni", "share_of_atoms": 0.25}], "energy_above_that_mixture_meV_per_atom": 75}, "structure": {"cell": {"a": 2.657, "c": 13.689}, "sites": [["Ni", "1a", 0, 0, 0], ["Ni", "2g", 0, 0, 0.2294], ["Ni", "2h", 0.5, 0.5, 0.1137], ["Ir", "1b", 0, 0, 0.5], ["Ir", "2h", 0.5, 0.5, 0.3585]], "relaxed_in": "r²SCAN", "before_relaxation": {"source": "a calculated one from the Alexandria database", "space_group": "P4/mmm", "cell": {"a": 2.687, "c": 13.768}, "sites": [["Ni", "1a", 0, 0, 0], ["Ni", "2g", 0, 0, 0.2297], ["Ni", "2h", 0.5, 0.5, 0.1132], ["Ir", "1b", 0, 0, 0.5], ["Ir", "2h", 0.5, 0.5, 0.359]]}}, "run_times": {"relaxation_and_ground_state": ["The learned potential PET-OMat, first guess at the structure, which DFT may not use (8 atoms): 8 s on 4 vCPUs (AMD EPYC).", "r²SCAN single point, 19 runs: from 10 s (8 atoms, 98 k-points, spin-polarised) to 94 s (16 atoms, 256 k-points, spin-polarised, light settings) on 4 vCPUs (AMD EPYC), summing to 11 min.", "r²SCAN single point, 3 runs (16 atoms, spin-polarised): from 25 s (450 k-points) to 65 s (256 k-points, light settings) on 16 vCPUs (AMD EPYC), summing to 2.2 min.", "r²SCAN relaxation, 4 runs (spin-polarised): from 14 s (8 atoms, 392 k-points, 6 steps) to 69 s (16 atoms, 200 k-points, 9 steps) on 16 vCPUs (AMD EPYC), summing to 2.6 min.", "r²SCAN single point, 11 runs (16 atoms, 256 k-points, spin-polarised, light settings): 60 s to 12 min each on 16 vCPUs (AMD EPYC), summing to 37 min.", "r²SCAN single point, 2 runs (16 atoms, 256 k-points, spin-polarised, light settings): 5.3 to 5.7 min each on 4 vCPUs (AMD EPYC).", "r²SCAN single point, with its SCF unconverged (16 atoms, 256 k-points, spin-polarised, light settings): 13 min on 4 vCPUs (AMD EPYC).", "r²SCAN relaxation, 2 runs (16 atoms, spin-polarised, 4 steps): 99 s (200 k-points) and 3.0 min (432 k-points) on 16 vCPUs (AMD EPYC).", "r²SCAN single point with band energies (8 atoms, 900 k-points, bands at 238 k-points, spin-polarised): 21 s on 16 vCPUs (AMD EPYC).", "r²SCAN single point with density of states (8 atoms, 363 k-points, 2,904-point k-mesh for the density of states, spin-polarised): 17 s on 16 vCPUs (AMD EPYC).", "r²SCAN+SOC single point with density of states (8 atoms, 363 k-points, 2,904-point k-mesh for the density of states): 48 s on 16 vCPUs (AMD EPYC).", "Together these used 15 vCPU-hours."]}}